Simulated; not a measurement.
{"formula": "DyPS4", "space_group": "I4_1/acd", "property": "point defect", "of": {"defect": "N on S's site", "site": ["S", "32g", 0.0661, 0.0042, 0.8394]}, "method": {"name": "r²SCAN supercell at one k-point, searched from several starting structures in PBEsol, corrected for its size, and set against HSE06's band edges", "program": "VASP 6.6.1, with our DFT code for the band edges and the permittivity, and pydefect 0.10.1 for the correction", "known_error": "Twenty-four acceptors' levels were 0.26 eV from measured ones on average, and mostly too deep, and localised holes were up to 0.8 eV too deep; formation energies were 0.5 eV off for Schottky and Frenkel pairs, nearly all in halides, and a like calculation of neutral oxygen vacancies was 0.8 eV off."}, "notes": ["Aligned by the mean electrostatic potential, HSE06's valence-band top lies 0.41 eV below r²SCAN's, and its conduction-band bottom 0.22 eV above r²SCAN's, whose gap is 2.58 eV with the supercell's settings. The 4f electrons of Dy are held in the core, so any band edge, level or trapping that they would bring is left out. Unless it is said below, a deep level stays put while those edges move, so its depth changes by that edge's shift.", "The remaining notes are on the crystal's structure and ground state.", "Dy is calculated as trivalent, with its 4f electrons held in the core, so their moment and levels are left out. Its PAW file is pslibrary's, regenerated with an added f projector that was set by agreement with VASP.", "The gap in r²SCAN is usually too narrow, but the 4f levels that are left out, above all Pr's and Tb's, can really lie inside a wide gap, and make the real one narrower still."], "structure": {"origin_choice": 2, "cell": {"a": 10.723, "c": 19.05}, "sites": [["Dy", "8a", 0, 0.25, 0.375], ["Dy", "8b", 0, 0.25, 0.125], ["P", "16e", 0.0376, 0, 0.25], ["S", "32g", 0.0661, 0.0042, 0.8394], ["S", "32g", 0.0878, 0.1134, 0.0033]], "relaxed_in": "r²SCAN", "starting_structure": "a measured one from the Crystallography Open Database"}, "values": {"host_band_gap_eV": 3.21, "stable_charges": null, "transition_levels": [{"charges": "+3/+1", "above_valence_band_eV": null, "below_conduction_band_eV": null}, {"charges": "+1/0", "above_valence_band_eV": null, "below_conduction_band_eV": null}, {"charges": "0/-1", "above_valence_band_eV": null, "below_conduction_band_eV": null}], "formation_energy_with_fermi_level_at_valence_band_top_eV": {"+3": null, "+2": null, "+1": null, "0": 2.26, "-1": 3.11}, "formation_energy_with_fermi_level_in_mid_gap_eV": 1.5, "growth_for_these_energies": {"favours_the_defect": "most", "chemical_potentials_from_elements_at_0_K_eV": {"N": -1.03, "S": -0.53}, "in_equilibrium_with": ["N₂ gas at 1000 K and 1 bar", "elemental P", "solid Dy₂S₃ (structure by analogy)"]}, "unpaired_electrons": {"+3": null, "+1": null, "0": 1, "-1": 0}, "capture_of_a_carrier": {"charge_before": 0, "captures": "electron", "zero_phonon_line_eV": 2.36, "relaxation_energy_eV": 0.79, "mean_phonon_energy_meV": 29, "huang_rhys_factor": 27.0, "classical_barrier_to_nonradiative_capture_eV": 0.77, "emission_peak_if_radiative_eV": 1.57, "emission_width_at_300_K_eV": 0.5}}, "ground_state": {"method": "r²SCAN", "program": "our DFT code", "energy_above_hull_meV_per_atom": 0, "magnetic_order_without_4f_moments": "none"}, "notes_on_the_results": {"notes": ["Charges from +3 to −1 were calculated, in a supercell of 48 atoms whose images lie 10.7 Å apart. There, at one mean-value k-point, away from Γ, VASP relaxed 18 defect structures with PBEsol, and then, with r²SCAN, the best at each charge that the defect held. A relaxation stops, often at its first step in the second functional, once it is predicted to gain under 4 meV more in the first or 8 meV in the second, and that gain is counted. One that runs out of steps may have up to 50 meV left. The size correction (after Kumagai and Oba) uses a static permittivity of 10.3 to 11.7 by axis. Of two sites it is on the one that is lowest at a charge of −1, by 0.16 eV in PBEsol. Its other charges were started only there, and on another site its levels may differ.", "The level (+1/0) isn't settled, since if the localised hole comes out too deep, it comes out too near the valence band. At the level (0/−1) the hole is localised on a pair of S that were 3.33 Å apart. Its energy is taken from the orbital that it empties, in the distorted cell with that orbital filled, since r²SCAN would spread it out, and moves with the valence-band top from r²SCAN to HSE06.", "At a charge of −1, it has 1 P at 1.59 Å and 2 Dy at 2.30 Å, where S had 1 P at 2.03 Å and 2 Dy at 2.81 to 2.90 Å, and lies 0.4 Å off the site. At a charge of +1, it has 1 P at 1.61 Å, 1 S at 1.87 Å and 1 Dy at 2.26 Å, where S had 1 P at 2.03 Å and 2 Dy at 2.81 to 2.90 Å (of which 1 Dy is now 4.45 Å away), and lies 1.7 Å off the site. At a charge of +3, it has 1 P at 1.65 Å, 1 S at 1.66 Å and 1 Dy at 2.27 Å, where S had 1 P at 2.03 Å and 2 Dy at 2.81 to 2.90 Å (of which 1 Dy is now 3.76 Å away), and lies 0.8 Å off the site, and one S atom has moved 1.9 Å towards the defect's site, and two S have formed a bond of 2.15 Å. At a charge of 0 the defect has the localised hole. It is shared by two S, which close from 3.33 to 3.11 Å and hold 51% and 26% of its orbital.", "At a charge of 0 the defect can capture an electron from the conduction-band bottom, which frees 2.36 eV. The atoms then move, by 8.3 amu^½ Å in mass-weighted distance, and give 0.79 eV to phonons, so the emission peaks at 1.57 eV. Of that relaxation, 0.21 eV is the correction for the cell's size, mostly for the ions' polarisation beyond it. The motion and its forces are only those within the cell. By the forces that set off that motion, the phonons' mean energy is 29 meV, and so the Huang–Rhys factor is 27. That makes the band 0.36 eV wide at half its height in the cold, and 0.50 eV at 300 K. The two states' parabolas cross 0.77 eV up, which is the classical barrier to capture without light. Any error in HSE06's gap passes into these energies. Stiff modes rule the phonons' mean energy, so the Huang–Rhys factor is a lower bound. The electron is taken from its band's edge, though by this method it first traps itself in this crystal, by perhaps 0.24 eV, which would lower the zero-phonon line by as much. In our tests in GaN, this method's emission peaks were 0.15 to 0.9 eV too low.", "Where this defect's charge is +3 or +2, an atom has left its site, or a carrier lies some way off, so the defect has no clear centre. The size correction's point charge is then put at whichever of several places, among the defect's parts, makes the correction largest. One point charge describes so extended a defect only roughly, so those energies and their levels are less sure.", "By this method a hole also traps itself in the perfect crystal, by 0.19 eV, so no more than the rest of its depth binds it to the defect.", "N₂ is taken as no richer than at 1000 K and 1 bar, and all else is at 0 K. With the Fermi level less than 0.10 eV below the conduction-band bottom its energy is below zero, so it would form until it had pushed the Fermi level back.", "By this method, the last hole at a charge of +3 is bound hardly more deeply, if at all, than one that traps itself in the perfect crystal, which gains 0.19 eV with its self-interaction avoided. So it may belong or pass to the host, and that charge may not be stable. The charge 0 came out stable by no more than this method's error, so it may not be stable at all. Only the nearest neighbours are listed, so longer bonds may be left out. HSE06 often makes so wide a gap too narrow, by a few tenths of an eV or, in the widest, by over 2 eV, so levels may lie further from one edge or both than is given, and one just inside the true gap may be missed. The edges' error also passes into the formation energies of charged states, and of those with a shallow or localised carrier.", "At one or more charges, the potentials at the distant atoms, on which the correction for the supercell's size is aligned, disagree among themselves. So that correction is unusually uncertain there, and the values that it's likeliest to spoil aren't given.", "With two or more holes, this defect may have a lower structure than the search found, since the atoms around it can then bond or move in more ways than were tried. So the values that this is likeliest to change aren't given, and the others are for the structures that were found."]}, "run_times": {"this_property": ["Our DFT code, r²SCAN single point (48 atoms, 16 k-points): 21 s on 4 vCPUs (Intel Xeon).", "Our DFT code, HSE06 single point with band energies (48 atoms, 2×2×2 k-mesh, bands at 2 k-points): 3.8 min on 32 vCPUs (AMD EPYC).", "Our DFT code, r²SCAN single point with band energies (48 atoms, 16 k-points, bands at 4 k-points): 16 s on 16 vCPUs (AMD EPYC).", "Our DFT code, r²SCAN DFPT Γ-point phonons, permittivity and Born charges with their ground state (48 atoms, 16 k-points, 16-point k-mesh for the field's response in a reduced basis): 17 min on 32 vCPUs (AMD EPYC).", "pydefect, finite-size charge corrections, 28 runs: 2 to 4 s each on 4 vCPUs, summing to 66 s.", "Its runs, timed or not, include those on the perfect crystal, and any on an element, but not those behind its hull of competing phases."]}}